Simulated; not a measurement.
{"formula": "Zr2AgN", "space_group": "Cmcm", "property": "relaxed structure and formation energy", "method": {"name": "r²SCAN", "program": "dft", "known_error": "On compounds other than oxides and halides in our tests, it missed measured formation enthalpies by 0.06 eV per atom and volumes by 1.6% on average. Its competing phases and elements may have used any of our builds. Put on one zero, their energies agreed within 0.13 meV per atom in nine of ten, but about one magnetic run in fifty ended in another state."}, "notes": ["A learned potential took the relaxation's first steps, and DFT finished it. No distortion of lower symmetry was looked for, except any that an order of spins or orbitals brings, so the crystal may be unstable against one.", "The hull is built from a list of measured and predicted phases of these elements, in the same method. Most of those were relaxed by a learned potential and then loosely by DFT, which in a few left the potential's cell as it was.", "In our tests the cohesive energies of 22 transition metals missed by 0.4 eV per atom on average, and a compound carries its elements' errors in proportion.", "The states at the Fermi level are averaged over about 0.1 eV.", "A label such as Zr1 counts that element's sites, in the structure's order.", "The formation energy is relative to ω-Zr (lower in r²SCAN than its usual form), fcc Ag and N₂ molecules.", "Our list of phases has no other structure of this formula, so none was compared."], "values": {"formation_energy_eV_per_atom": -1.052, "energy_above_hull_meV_per_atom": 0, "cohesive_energy_eV_per_atom": 5.81, "band_gap_eV": 0.0, "states_at_fermi_level_per_eV_per_atom": 0.36, "unenhanced_sommerfeld_coefficient_mJ_per_K2_per_mol_of_atoms": 0.84, "density_g_per_cm3": 7.78, "volume_Å3_per_atom": 16.23, "magnetic_order": "none", "dimensions_of_bonding": 3, "is_polar": false, "nearest_neighbours_Å": {"Zr–N": 2.24, "Ag–Ag": 2.75}, "neighbours": {"Zr1": "2 N at 2.24 Å (93° apart), 6 Ag (4 at 3.03 and 2 at 3.12 Å) and 7 Zr (1 at 3.10, 2 at 3.26 and 4 at 3.33 Å)", "Zr2": "4 N (2 at 2.26 and 2 at 2.30 Å), 1 Ag at 2.94 Å and 11 Zr (5 at 3.10, 2 at 3.26 and 4 at 3.33 Å)", "Ag": "4 Ag (2 at 2.75 and 2 at 3.26 Å) and 7 Zr (1 at 2.94, 4 at 3.03 and 2 at 3.12 Å)", "N": "6 Zr (2 at 2.24, 2 at 2.26 and 2 at 2.30 Å) [NZr₆ octahedron, angles 86 to 94°]"}, "lowest_mixture_of_other_formulas": [{"formula": "Zr3AgN", "space_group": "Cmcm", "share_of_atoms": 0.625, "formation_energy_eV_per_atom": -0.885, "structure_is_from": "Alexandria"}, {"formula": "ZrN", "space_group": "P6_3/mmc", "share_of_atoms": 0.25, "formation_energy_eV_per_atom": -1.953, "structure_is_from": "our own calculations"}, {"formula": "Ag", "share_of_atoms": 0.125}], "energy_above_that_mixture_meV_per_atom": -11}, "structure": {"cell": {"a": 3.257, "b": 17.416, "c": 4.578}, "sites": [["Zr", "4c", 0, 0.1095, 0.25], ["Zr", "4c", 0, 0.2876, 0.25], ["Ag", "4c", 0, 0.4564, 0.25], ["N", "4c", 0, 0.6975, 0.25]], "relaxed_in": "r²SCAN", "before_relaxation": {"source": "a calculated one from the Alexandria database", "space_group": "Cmcm", "cell": {"a": 3.271, "b": 17.551, "c": 4.617}, "sites": [["Zr", "4c", 0, 0.1095, 0.25], ["Zr", "4c", 0, 0.2873, 0.25], ["Ag", "4c", 0, 0.456, 0.25], ["N", "4c", 0, 0.6976, 0.25]]}}, "notes_on_the_results": {"notes": ["Through its 2 N, Zr1 shares an edge with 1 Zr, and corners with 8 Zr (Zr–N–Zr 93 to 179°). Through its 4 N, Zr2 shares edges with 5 Zr, and corners with 10 Zr (Zr–N–Zr 92 to 179°). That count leaves out Ag.", "The ZrN in the mixture lies 16 meV per atom below a measured form, which is in space group Fm-3m (COD 1538058).", "The relaxed crystal is itself among the listed phases, one from Alexandria.", "No lower state came from starting with parallel or opposed spins."]}, "run_times": {"relaxation_and_ground_state": ["The learned potential PET-MAD, first guess at the structure, which DFT may not use (8 atoms): 19 s on 4 vCPUs (AMD EPYC).", "r²SCAN single point, 9 runs (8 atoms): from 8 s (336 k-points, light settings) to 25 s (336 k-points, spin-polarised, light settings) on 4 vCPUs (AMD EPYC), summing to 2.2 min.", "r²SCAN single point, 4 runs (16 atoms, spin-polarised, light settings): from 14 s (160 k-points) to 26 s (192 k-points) on 16 vCPUs (AMD EPYC), summing to 76 s.", "r²SCAN relaxation, 2 runs (8 atoms): 11 s (336 k-points, 5 steps) and 11 s (630 k-points, 4 steps) on 16 vCPUs (AMD EPYC).", "r²SCAN single point with band energies (8 atoms, 384 k-points, bands at 292 k-points): 9 s on 16 vCPUs (AMD EPYC).", "Together these used 38 vCPU-minutes."]}}